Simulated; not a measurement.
{"formula": "Li2ZrTeO6", "space_group": "R3", "property": "large polarons", "method": {"name": "r²SCAN, by Fröhlich's model and Feynman's solution of it, from the band masses, the Born charges and the vibrations at Γ", "program": "dft", "known_error": "In our tests on six simple semiconductors and halides, the electrons' coupling lay within 20% of the value that follows from measurements in five (listed by Devreese, arXiv:cond-mat/0004497) and was half of it in CuCl (whose measured phonon we took from memory), and holes, edges of d or f bands and compounds of Pb, Bi or Po weren't tested."}, "notes": ["Spin–orbit coupling is left out. Where an edge is made of the levels of Te, other than s levels, it can change that carrier's mass severalfold, and the other values change with the mass.", "Masses are in electron masses, at the polar phonons' energy from each band edge, and α is the Fröhlich coupling. The model leaves out short-range forces, which can trap a carrier whatever its α.", "Here k is in the reciprocal vectors of the cell that is given.", "The remaining notes are on the crystal's structure and ground state.", "The gap in r²SCAN is typically 20 to 30% too narrow, by our tests."], "caution": "The crystal's structure or ground state is in some doubt; see the notes after the results.", "structure": {"cell": {"a": 5.167, "c": 13.898}, "sites": [["Li", "3a", 0, 0, 0], ["Li", "3a", 0, 0, 0.5111], ["Zr", "3a", 0, 0, 0.7254], ["Te", "3a", 0, 0, 0.2211], ["O", "9b", 0.0359, 0.7083, 0.2951], ["O", "9b", 0.048, 0.3608, 0.8025]], "relaxed_in": "r²SCAN", "starting_structure": "a measured one from the Crystallography Open Database"}, "values": {"electron_frohlich_coupling": 2.43, "electron_polaron_binding_meV": 193, "electron_polaron_mass_m_e": 1.3, "hole_frohlich_coupling": 5.68, "hole_polaron_binding_meV": null, "hole_polaron_mass_m_e": null, "mean_longitudinal_polar_phonon_meV": 77}, "ground_state": {"method": "r²SCAN", "program": "dft", "energy_above_hull_meV_per_atom": 0, "magnetic_order": "none"}, "notes_on_the_results": {"notes": ["ε∞ is 3.97 and ε₀ is 19.7, and 1/ε∞ − 1/ε₀, as a mean over directions, is 0.200. The longitudinal polar modes that screen most lie between 37 and 103 meV.", "Electrons, at the zone-boundary point k = (0, 0.5, 1): the conductivity mass is 0.80, and α uses ⟨√m⟩² = 0.80. Summed over the polar modes, α is 2.43, and with a mean phonon of 77 meV the length √(ħ/2mω) is 7.9 Å. The polaron is bound by 193 meV, and its mass is 1.3.", "Holes, at the zone-boundary point k = (0.5, 0, 0.5): the conductivity mass is 3.9, and α uses ⟨√m⟩² = 4.4. Summed over the polar modes, α is 5.68, and with a mean phonon of 77 meV the length √(ħ/2mω) is 3.3 Å. The polaron is bound by 484 meV, and its mass is 42. With the band's anisotropy, the coupling adds to the polaron's mass, to first order, as α = 7.48 would in a round band. By direction and band, the masses run from about 1.5 to 41 or more, so one mass stands for them only roughly. The polaron's binding and mass count as no value, since so strongly coupled a carrier may well trap itself and hop, which a large polaron's model doesn't describe. Many carriers would lie further from the edge than the band was followed, so the conductivity mass and the polaron's mass are rough.", "Each band within 0.12 eV of an edge is calculated out to 0.4 Å⁻¹ from it, and interpolated smoothly between the calculated directions. The conductivity mass is from the carriers' mean squared speed in those bands, by Boltzmann's weights. Their kT is set to two fifths of the phonons' energy, so that a parabolic band's current would be carried at that energy.", "For the coupling and the range of masses, a band is taken as a parabola in each direction, which understates α and the polaron's mass where it flattens further out. Where it doesn't reach the phonons' energy, the parabola is fitted where it comes nearest to that, and is rough. In the coupling, a split-off band counts by its Boltzmann factor at 300 K, or is left out if it's over 0.04 eV away and flat in some direction. A polaron's mass is the conductivity mass times the factor that Feynman's whole solution gives for the ellipsoid that best fits its band.", "The remaining notes are on the crystal's structure and ground state.", "The crystal's relaxation moved far from the starting structure."]}, "run_times": {"this_property": ["r²SCAN DFPT Γ-point phonons, permittivity and Born charges with their ground state (10 atoms, 98 k-points, further k-points of its own for the field's response): 34 s on 4 vCPUs (Intel Xeon Platinum 8488C).", "r²SCAN single point with band energies, 3 runs (10 atoms, 98 k-points): from 6 s (bands at 15 k-points) to 21 s (bands at 189 k-points) on 4 vCPUs (AMD EPYC), summing to 46 s.", "Together these used 5.3 vCPU-minutes."]}}